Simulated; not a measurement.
{"formula": "Na3Sr2YbBi3", "space_group": "Amm2", "property": "Bader charges", "method": {"name": "r²SCAN+rVV10, with Bader's analysis of the density", "program": "our DFT code", "known_error": "In our tests on over 100 crystals, our DFT code's and VASP's mean charges of an element differed by 0.01 e in the median, and by about 0.3 e at most, in perchlorates, where our DFT code's match a calculation with all the electrons."}, "notes": ["Sites are numbered by element in the order of the structure's list, and are given only where an element's atoms differ by 0.05 e or more.", "A Bader charge is not an oxidation state: in a salt it's usually smaller, and in an alloy it also counts how the atoms share the space.", "Our own script averages the atoms' charges, and gives any maximum of the density on a bond between two like atoms of a non-metal or metalloid to those atoms.", "Electrons between the atoms, as in an electride, count as an atom's unless the density has a maximum there.", "The values leave out spin–orbit coupling.", "The remaining notes are on the crystal's structure and ground state.", "r²SCAN binds trivalent Yb too weakly, by about 0.6 eV for each Yb atom beyond its usual error, and divalent YbCl₂ by 0.4, in our tests against measurement."], "caution": "The crystal's structure or ground state is in some doubt; see the notes after the results.", "values": {"mean_charges_e": {"Na": 0.77, "Sr": 1.36, "Yb": 1.28, "Bi": -2.1}, "charges_of_unlike_sites_e": {"Bi1": -2.14, "Bi2": -2.08}, "mean_basin_volumes_Å3": {"Na": 10.4, "Sr": 23.3, "Yb": 22.9, "Bi": 61.5}}, "structure": {"cell": {"a": 4.866, "b": 14.086, "c": 8.323}, "sites": [["Na", "2a", 0, 0, 0], ["Na", "4d", 0, 0.1212, 0.3603], ["Sr", "4e", 0.5, 0.21, 0.0256], ["Yb", "2b", 0.5, 0, 0.6486], ["Bi", "2b", 0.5, 0, 0.2501], ["Bi", "4d", 0, 0.1604, 0.7351]], "relaxed_in": "r²SCAN+rVV10", "starting_structure": "a calculated one from the Open Quantum Materials Database"}, "ground_state": {"method": "r²SCAN+rVV10", "program": "our DFT code", "energy_above_hull_meV_per_atom": 17, "magnetic_order": "none"}, "notes_on_the_results": {"notes": ["The remaining notes are on the crystal's structure and ground state.", "r²SCAN puts ytterbium's filled 4f states too high, which often closes a gap. In that functional the crystal's electrons nearly fill whole bands, so the real one may well be a semiconductor.", "Spin–orbit coupling takes the ground state's density of states at the Fermi level from 0.09 to 4.47 per eV per atom. So large a change may come from a sharp peak, and is then unreliable."]}, "run_times": {"this_property": ["Our DFT code, r²SCAN+rVV10 single point with Bader charges (9 atoms, 300 k-points): 43 s on 16 vCPUs (Intel Xeon)."]}}